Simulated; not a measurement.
{"material": "amorphous Ta₅₁Ti₂₈Al₁₆Nb₅ oxide", "nominal_atomic_percent": {"Al": 5.0, "Nb": 1.56, "O": 68.75, "Ta": 15.94, "Ti": 8.75}, "how_its_cells_were_made": "The learned potential PET-MAD-S 1.6 cooled 6 melts of about 98 atoms (starting temperature 3900 to 4400 K) at 87 to 97 K/ps, with its pressure corrected to DFT's, to 45% of their starting temperature, and then to 300 K in a few ps. VASP, in r²SCAN+rVV10 without spin, then relaxed each glass's atoms and volume at 0 K. Springs kept the hot anions from pairing. So fast a quench leaves more disorder than a real glass has, and the composition may really crystallise or unmix.", "cell": "Number 1 of 6. One cell's values scatter about the glass's.", "atoms_in_the_cell": {"Al": 5, "Nb": 1, "O": 68, "Ta": 16, "Ti": 9}, "structure": {"method": "A learned potential's quench, last relaxed in r²SCAN+rVV10 by our DFT code.", "cubic_cell_side_angstrom": 10.893, "positions_angstrom": {"Al": [[0.46, 4.12, 5.38], [10.43, 2.16, 8.93], [4.46, 2.94, 3.66], [8.34, 8.59, 9.97], [1.02, 0.79, 6.63]], "Nb": [[8.74, 4.58, 7.86]], "O": [[8.23, 1.52, 4.36], [9.88, 5.26, 9.18], [5.65, 5.78, 0.99], [9.74, 1.4, 1.93], [4.7, 3.46, 10.71], [3.29, 1.54, 8.75], [6.03, 10.56, 7.05], [5.2, 8.61, 3.62], [9.82, 8.37, 0.03], [9.06, 9.27, 8.55], [9.22, 2.08, 10.15], [7.41, 3.09, 6.09], [1.27, 2.63, 6.33], [2.79, 0.7, 6.44], [1.08, 9.8, 7.16], [0.93, 3.16, 9.5], [0.66, 6.41, 0.76], [4.74, 5.58, 7.23], [3.13, 3.89, 8.18], [9.55, 2.99, 7.68], [9.63, 4.86, 5.96], [9.7, 8.66, 6.05], [2.48, 4.55, 0.09], [10.53, 3.97, 0.76], [0.91, 10.35, 1.05], [5.02, 8.5, 0.55], [7.66, 5.25, 4.28], [7.59, 9.97, 10.75], [1.64, 9.02, 4.75], [3.13, 3.76, 2.67], [0.48, 8.05, 2.58], [3.75, 9.67, 8.2], [5.56, 4.05, 2.7], [2.52, 1.7, 0.44], [7.65, 4.28, 0.42], [9.71, 10.04, 3.35], [9.97, 7.05, 4.23], [10.86, 0.75, 8.08], [2.86, 7.62, 6.82], [6.18, 1.46, 9.38], [7.2, 7.31, 9.58], [7.08, 1.96, 0.71], [1.59, 6.01, 8.95], [3.76, 1.42, 2.93], [10.75, 0.14, 5.41], [6.96, 7.05, 2.54], [6.66, 10.43, 4.67], [5.15, 1.94, 7.0], [3.28, 10.02, 2.44], [4.38, 7.04, 9.26], [8.25, 3.48, 2.75], [7.75, 6.16, 7.05], [5.86, 8.06, 7.2], [5.55, 1.61, 4.38], [7.25, 7.84, 5.06], [8.39, 0.43, 6.76], [2.17, 8.47, 10.5], [1.05, 1.16, 3.29], [5.94, 10.74, 1.99], [3.81, 3.46, 5.22], [4.81, 10.53, 10.17], [9.1, 5.83, 2.03], [10.27, 2.83, 4.62], [0.53, 4.92, 3.73], [4.19, 9.89, 5.27], [1.69, 5.16, 6.22], [7.01, 4.36, 8.78], [3.56, 6.47, 2.17]], "Ta": [[0.58, 8.52, 0.76], [0.62, 5.05, 10.31], [4.87, 10.76, 3.52], [3.96, 4.75, 1.41], [2.82, 5.86, 7.47], [4.84, 0.45, 8.32], [6.12, 6.56, 8.18], [3.89, 8.71, 9.89], [10.0, 1.02, 3.79], [6.87, 1.18, 5.9], [9.03, 2.82, 0.97], [3.24, 2.62, 6.72], [7.25, 5.17, 2.18], [10.7, 8.88, 4.46], [5.18, 7.52, 2.09], [2.2, 0.6, 1.97]], "Ti": [[10.74, 6.11, 2.65], [8.5, 3.51, 4.68], [8.45, 6.6, 5.29], [6.43, 3.15, 10.22], [6.41, 0.25, 0.26], [2.6, 9.36, 6.35], [2.79, 2.87, 9.96], [9.77, 10.16, 7.26], [5.91, 9.01, 5.56]]}}, "density": {"method": "The volume that VASP's r²SCAN+rVV10 gave after the learned potential's quench.", "known_error": "It was 4% from the measured density (root mean square) in 45 oxide glasses and dense films.", "g_per_cm3": 5.96}, "thermal_conductivity": {"method": "Calculated by the harmonic theory of Allen and Feldman, in r²SCAN+rVV10 without spin, by our plane-wave PAW DFT code. That relaxed the cell's atoms again at its volume, to 0.003 eV/Å, and found its force constants by perturbation theory, at 500 eV and Γ. They were interpolated to 4×4×4 wavevectors, with the long-ranged forces of the Born charges. A mode's diffusivity sums its couplings to the others by the heat flux, and we gave that sum's delta function a Gaussian's standard deviation of 1.2 meV, which is four spacings of the lower half of the modes. The modes have Bose–Einstein statistics, and the structure is frozen at every temperature. Anharmonicity, the long free paths of sound waves, any electrons' heat and a film's interfaces are left out.", "known_error": "It usually reads low, and it failed its check on films. For about 55 bulk oxide glasses at room temperature, it gave a median 0.8 of the measured value, and 0.65 to 1.1 for eight in ten. About a quarter of those were measured as diffusivities, which we multiplied by our own heat capacities. For 19 oxide and nitride films the median was 0.8 too, but that range was 0.5 to 1.6, and it predicted the changes between one laboratory's films no better than assuming none. In–Zn and In–Ga–Zn oxides read 0.45 to 0.75, and no oxide of Hf or Zr could be checked. Other temperatures are nearly unchecked, and the cold values can be much lower still, as Si₃N₄'s was at 100 K.", "at_300_k_w_per_m_k": 0.772, "along_x_y_and_z_at_300_k_w_per_m_k": [0.769, 0.77, 0.777], "by_temperature_w_per_m_k": {"100 K": 0.368, "150 K": 0.516, "200 K": 0.627, "250 K": 0.71, "300 K": 0.772, "400 K": 0.853, "500 K": 0.901, "600 K": 0.931}}, "dielectric_response": {"method": "Perturbation theory in r²SCAN+rVV10 by our DFT code, on a shifted 2×2×2 mesh, with the ions' part from the harmonic modes at Γ. One soft mode can dominate that part in a cell.", "known_error": "These weren't themselves checked against measurements. In 356 oxide cells both constants were a median 2% above those of a method in VASP, whose static constant erred by about 25% against measured oxides. That one was 1.6 to 1.8 times too high for five of nine films with much La or Zr, and only 0.4 to 0.6 of the four highest measured constants, those of Nb₂O₅, SrTa₂O₆, LaLuO₃ and a bismuth borate.", "electronic_dielectric_constant": 4.29, "static_dielectric_constant": 18.3, "mean_born_charges_e": {"Al": 3.36, "Nb": 5.6, "O": -2.4, "Ta": 5.99, "Ti": 4.98}}, "run_times": ["r²SCAN+rVV10 relaxation, perturbation theory with a field and Allen–Feldman sums in our DFT code (99 atoms): 513 s on 16 vCPUs (AMD EPYC)."]}